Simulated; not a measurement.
{"formula": "Ga2SbS4", "space_group": "P4/nnc", "property": "Mössbauer parameters", "of": {"nucleus": "121Sb"}, "method": {"name": "r²SCAN", "program": "dft", "known_error": "In our tests its isomer shifts missed 16 measured ones by 0.5 mm/s on average, and its quadrupole couplings missed 83 measured ones of various elements, three of them Sb's, by 10% in the median."}, "notes": ["The parameters are for atoms at rest. Velocities are for the γ ray of 37.13 keV. The coupling is eQVzz, for the ground level's tabulated quadrupole moment Q of −543 mb (Stone, IAEA, INDC(NDS)-0833, 2021).", "The isomer shift is against InSb, from the density at the nucleus by a straight line that is fitted to the measured shifts of 16 sites. In our tests that line put InSb itself at +0.47 mm/s, and not at zero. How well it ranks similar crystals hasn't been tested.", "Spin–orbit coupling is left out, which can move the gradients at and beside Sb. In our tests it moved some heavy elements' by next to nothing, and Bi's in Bi₂Se₃ by over half.", "The remaining notes are on the crystal's structure and ground state.", "The gap in r²SCAN is typically 20 to 30% too narrow, by our tests.", "With spin–orbit coupling a gap in r²SCAN is usually too narrow, so it needn't be nearer the real one than the gap without."], "values": {"sites": {"Sb": {"isomer_shift_mm_per_s": -6.84, "quadrupole_coupling_mm_per_s": 17.48, "Vzz_1e21_V_per_m2": -39.9, "asymmetry": 0, "Vzz_axis": "along c (towards a neighbouring Sb)"}}}, "structure": {"origin_choice": 2, "cell": {"a": 7.486, "c": 12.097}, "sites": [["Ga", "4c", 0.25, 0.75, 0.75], ["Ga", "4d", 0.25, 0.75, 0], ["Sb", "4e", 0.25, 0.25, 0.1241], ["S", "16k", 0.0847, 0.59, 0.6258]], "relaxed_in": "r²SCAN", "starting_structure": "a guess, made by putting other elements into another crystal's structure, and relaxing or resizing it with learned potentials"}, "ground_state": {"method": "r²SCAN", "program": "dft", "energy_above_hull_meV_per_atom": 0, "magnetic_order": "none"}, "notes_on_the_results": {"notes": ["By Löwdin's projections, Sb's valence shell holds 1.91 s and 2.48 p electrons, of which the p orbital along the axis of Vzz holds 1.07 electrons, and the two across it 0.71 each on average. These counts move charge from anions to cations, so they compare only between sites with like neighbours, and to about 0.03 electron. In our tests such counts followed large changes of a gradient, but not always those of about 10%. In a few test crystals an s electron was worth about −19 mm/s of shift, and a p electron +1."]}, "run_times": {"this_property": ["r²SCAN single point with electric field gradients (28 atoms, 75 k-points): 10 s on 16 vCPUs (AMD EPYC).", "r²SCAN single point (28 atoms, 75 k-points): 17 s on 16 vCPUs (AMD EPYC).", "Together these used 7.2 vCPU-minutes."]}}